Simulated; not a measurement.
{"formula": "ZnGa2Br8", "space_group": "C2/m", "property": "effective masses", "method": {"name": "r²SCAN+rVV10 without spin–orbit coupling or phonons, as the bare bands' conductivity masses, averaged over each edge's carriers at 300 K", "program": "The DFT code and BoltzTraP2 26.3.1", "known_error": "In our tests against HSE06 with spin–orbit coupling, r²SCAN's mean masses were 8% off for the electrons of 12 semiconductors and 13% off for the holes of nine, which were mostly too light."}, "notes": ["A carrier's mass is the harmonic mean over directions.", "The distance to the next band is the least at one k-point, among the states within 0.1 eV of the edge.", "Coordinates of k are in the reciprocal axes of the conventional cell.", "The remaining notes are on the crystal's structure and ground state.", "The gap of a halide in r²SCAN+rVV10 is typically 25 to 35% too narrow, by our tests."], "caution": "Some of these results are doubtful; see the notes after them.", "structure": {"cell": {"a": 13.263, "b": 7.972, "c": 6.25, "beta": 91.63}, "sites": [["Zn", "2a", 0, 0, 0], ["Ga", "4i", 0.1764, 0, 0.6178], ["Br", "4i", 0.1734, 0, 0.2433], ["Br", "4i", 0.3417, 0, 0.7313], ["Br", "8j", 0.0821, 0.2248, 0.7628]], "relaxed_in": "r²SCAN+rVV10", "starting_structure": "a calculated one from the Alexandria database"}, "values": {"electron_mass_mₑ": 0.64, "electron_masses_by_direction_mₑ": {"at 4° from the normal to the bc plane": 0.44, "along b": 0.63, "at 4° from c": 1.2}, "electron_density_of_states_mass_mₑ": 0.87, "effective_density_of_conduction_states_at_300_K_per_cm3": 2e+19, "conduction_bottom_at": "Γ", "distance_to_the_next_conduction_band_eV": 0.41, "hole_mass_mₑ": 2.2, "hole_masses_by_direction_mₑ": {"along b": 0.98, "at 31° from [101]": 5.0, "at 9° from [10−1]": 8.8}, "hole_density_of_states_mass_mₑ": 4.5, "effective_density_of_valence_states_at_300_K_per_cm3": 2.4e+20, "valence_top_at": "near k = (0.33, 0, 0.12)", "distance_to_the_next_valence_band_eV": 0.0}, "ground_state": {"method": "r²SCAN+rVV10", "program": "dft", "energy_above_hull_meV_per_atom": 11, "magnetic_order": "none"}, "notes_on_the_results": {"notes": ["With spin–orbit coupling the valence top is at Γ, so the holes' masses may differ from these.", "The remaining notes are on the crystal's structure and ground state.", "The crystal's relaxation moved far from the starting structure."]}, "run_times": {"this_property": ["r²SCAN+rVV10 single point with band energies, 6 runs (11 atoms, 30 k-points): from 7 s (bands at 48 k-points) to 23 s (bands at 320 k-points) on 16 vCPUs (Intel Xeon), summing to 92 s.", "r²SCAN+rVV10 single point with band energies (11 atoms, 30 k-points, bands at 1 k-point): 19 s on 4 vCPUs (Intel Xeon).", "BoltzTraP2, band interpolation and Boltzmann transport (11 atoms, 8 bands, 660 irreducible k-points): 19 s on 4 vCPUs (AMD EPYC).", "Together these used 27 vCPU-minutes."]}}